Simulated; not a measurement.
{"formula": "GeP3", "space_group": "Pmm2", "property": "Bader charges", "method": {"name": "r²SCAN, with Bader's analysis of the density", "program": "our DFT code", "known_error": "In our tests on over 100 crystals, our DFT code's and VASP's mean charges of an element differed by 0.01 e in the median, and by about 0.3 e at most, in perchlorates, where our DFT code's match a calculation with all the electrons."}, "notes": ["Sites are numbered by element in the order of the structure's list, and are given only where an element's atoms differ by 0.05 e or more.", "A Bader charge is not an oxidation state: in a salt it's usually smaller, and in an alloy it also counts how the atoms share the space.", "Our own script averages the atoms' charges, and gives any maximum of the density on a bond between two like atoms of a non-metal or metalloid to those atoms.", "Electrons between the atoms, as in an electride, count as an atom's unless the density has a maximum there."], "caution": "The crystal's structure or ground state is in some doubt; see the notes after the results.", "values": {"mean_charges_e": {"Ge": 0.61, "P": -0.2}, "charges_of_unlike_sites_e": {"P1": -0.2, "P2": -0.39, "P3": -0.01}, "mean_basin_volumes_Å3": {"Ge": 15.3, "P": 17.8}}, "structure": {"cell": {"a": 3.574, "b": 4.899, "c": 3.927}, "sites": [["Ge", "1a", 0, 0, 0], ["P", "1b", 0, 0.5, 0.1419], ["P", "1c", 0.5, 0, 0.5965], ["P", "1d", 0.5, 0.5, 0.5046]], "relaxed_in": "r²SCAN", "starting_structure": "a calculated one from the Alexandria database"}, "ground_state": {"method": "r²SCAN", "program": "our DFT code", "energy_above_hull_meV_per_atom": 132, "magnetic_order": "none"}, "notes_on_the_results": {"notes": ["The remaining notes are on the crystal's structure and ground state.", "Another structure of this formula, a measured one (COD 1527464) in space group R-3m, lies 90 meV per atom below the crystal."]}, "run_times": {"this_property": ["Our DFT code, r²SCAN single point with Bader charges (4 atoms, 3,080 k-points): 23 s on 4 vCPUs (Intel Xeon)."]}}